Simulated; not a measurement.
{"formula": "KNaPtP2", "space_group": "Cmcm", "property": "effective masses", "method": {"name": "r²SCAN without spin–orbit coupling or phonons, as the bare bands' conductivity masses, averaged over each edge's carriers at 300 K", "program": "The DFT code and BoltzTraP2 26.3.1"}, "notes": ["A carrier's mass is the harmonic mean over directions.", "The distance to the next band is the least at one k-point, among the states within 0.1 eV of the edge.", "Spin–orbit coupling on its heavy atoms can change the masses markedly.", "Coordinates of k are in the reciprocal axes of the conventional cell."], "caution": "Some of these results are doubtful; see the notes after them.", "structure": {"cell": {"a": 6.27, "b": 12.227, "c": 5.991}, "sites": [["K", "4c", 0, 0.4039, 0.25], ["Na", "4c", 0, 0.7918, 0.25], ["Pt", "4a", 0, 0, 0], ["P", "8g", 0.174, 0.1248, 0.25]], "relaxed_in": "r²SCAN", "starting_structure": "a calculated one, made by putting other elements into a structure from the Materials Project or the Crystallography Open Database and relaxing it with the learned potential PET-OMat"}, "values": {"electron_mass_mₑ": 0.18, "electron_masses_by_direction_mₑ": {"along c": 0.073, "along b": 0.57, "along a": 0.84}, "electron_density_of_states_mass_mₑ": 0.32, "effective_density_of_conduction_states_at_300_K_per_cm3": 4.5e+18, "conduction_bottom_at": "Γ", "distance_to_the_next_conduction_band_eV": 0.9, "hole_mass_mₑ": 0.4, "hole_masses_by_direction_mₑ": {"along c": 0.14, "along b": 2.4, "along a": 14}, "hole_density_of_states_mass_mₑ": 1.6, "effective_density_of_valence_states_at_300_K_per_cm3": 5.1e+19, "valence_top_at": "zone-boundary point k = (0, 1, 0)", "distance_to_the_next_valence_band_eV": 0.98}, "ground_state": {"method": "r²SCAN", "program": "dft", "energy_above_hull_meV_per_atom": 44, "magnetic_order": "none"}, "notes_on_the_results": {"notes": ["The gap of these bands, 0.43 eV, is well under HSE06's with spin–orbit coupling, 0.74, so a light band's mass is probably too light.", "The remaining notes are on the crystal's structure and ground state.", "In r²SCAN, a gap as narrow as this crystal's is often half the real one, or less."], "on_the_method": {"known_error": "These bands' gap is far from HSE06's, which our tests don't cover, and a light band's mass can then be off by a factor of two or more."}}, "run_times": {"this_property": ["r²SCAN single point with band energies (10 atoms, 96 k-points, bands at 58 k-points): 10 s on 4 vCPUs (AMD EPYC).", "r²SCAN single point with band energies, 5 runs (10 atoms, 96 k-points): from 5 s (bands at 211 k-points) to 15 s (bands at 248 k-points) on 16 vCPUs, summing to 46 s.", "BoltzTraP2, band interpolation and Boltzmann transport (10 atoms, 3 bands, 727 irreducible k-points): 18 s on 4 vCPUs (Intel Xeon).", "Together these used 14 vCPU-minutes."]}}